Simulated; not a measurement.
{"formula": "Cs3FeF6", "space_group": "Fm-3m", "property": "band gap", "method": {"name": "HSE06, without phonons or spin–orbit coupling", "program": "dft", "known_error": "In our tests on 44 magnetic insulators of 3d metals, HSE06 missed the measured gap, mostly an edge of absorption, by 0.7 eV on average, and was usually too wide."}, "notes": ["Whether the gap is direct is judged in the zone of the magnetic cell, which is twice as large as the crystal's primitive cell and folds its bands.", "Excitations within a partly filled d shell can absorb light far below this gap.", "The remaining notes are on the crystal's structure and ground state.", "r²SCAN+U can choose the wrong magnetic order, or give one to a crystal that really has none."], "values": {"band_gap_eV": 5.33, "gap_type": "direct", "least_direct_gap_eV": 5.33, "sizes_of_the_largest_moments_within_atomic_spheres_μB": {"Fe": 4.13}}, "structure": {"cell": {"a": 9.478}, "sites": [["Cs", "4a", 0, 0, 0], ["Cs", "8c", 0.25, 0.25, 0.25], ["Fe", "4b", 0.5, 0.5, 0.5], ["F", "24e", 0.2948, 0, 0]], "relaxed_in": "r²SCAN+U (U = 2.5 eV on Fe)", "starting_structure": "a calculated one from the Open Quantum Materials Database"}, "ground_state": {"method": "r²SCAN+U", "program": "dft", "energy_above_hull_meV_per_atom": 6, "band_gap_eV": 4.01, "magnetic_order": "antiferromagnetic"}, "notes_on_the_results": {"notes": ["The remaining notes are on the crystal's structure and ground state.", "The crystal lies 6 meV per atom above another structure of this formula, one built by analogy with a form of Na₃FeF₆, in space group P2_1/c."]}, "run_times": {"this_property": ["HSE06 single point with band energies (20 atoms, 16 k-points, bands at 2 k-points, spin-polarised): 44 s on 16 vCPUs (Intel Xeon)."]}}